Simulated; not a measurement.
{"formula": "C10H10O6", "space_group": "C2/c", "property": "spin–orbit splittings at the band edges", "method": {"name": "r²SCAN with spin–orbit coupling", "program": "dft", "known_error": "In our tests on 11 semiconductors with no atom heavier than tellurium, r²SCAN's split-off energies were typically 5% under the measured ones (in Carrier and Wei, arXiv:cond-mat/0403409), while its gaps are usually too narrow, and its spin splittings have had only one test against measurement (Sakano et al., arXiv:1205.3005)."}, "notes": ["The bands, and so the gap, were made self-consistent with spin–orbit coupling, with no atom moved.", "The crystal has an inversion, which with time reversal keeps every level twofold, so no band's spins are split.", "Coordinates of k are in the reciprocal axes of the conventional cell.", "The remaining notes are on the crystal's structure and ground state.", "In a crystal of molecules, the gap in r²SCAN+rVV10 was typically 35 to 45% narrower than by G₀W₀ in our tests."], "structure": {"cell": {"a": 11.748, "b": 10.357, "c": 7.396, "beta": 90.66}, "sites": [["C", "8f", 0.0236, 0.1464, 0.03], ["C", "8f", 0.0409, 0.3765, 0.0401], ["C", "8f", 0.0632, 0.3917, 0.548], ["C", "8f", 0.1053, 0.4858, 0.089], ["C", "8f", 0.2173, 0.4811, 0.1857], ["H", "8f", -0.017, 0.1429, 0.617], ["H", "8f", 0.0755, 0.0671, 0.0798], ["H", "8f", 0.0608, 0.1446, 0.4099], ["H", "8f", 0.115, 0.3096, 0.5867], ["H", "8f", 0.2122, 0.2956, 0.1898], ["O", "8f", 0.0846, 0.2596, 0.0846], ["O", "8f", 0.2318, 0.0793, 0.2726], ["O", "8f", 0.2378, 0.1332, 0.7716]], "relaxed_in": "r²SCAN+rVV10", "starting_structure": "a measured one from the Crystallography Open Database"}, "values": {"r²SCAN_gap_without_the_coupling_eV": 2.27, "r²SCAN_gap_with_the_coupling_eV": 2.27, "valence_top_at": "zone-boundary point k = (1, 0, 0)", "conduction_bottom_at": "zone-boundary point k = (0.5, 0.5, 0)", "valence_spin_splitting_meV": 0, "valence_spin_splitting_coefficient_α_eV_Å": 0, "conduction_spin_splitting_meV": 0, "conduction_spin_splitting_coefficient_α_eV_Å": 0}, "ground_state": {"method": "r²SCAN+rVV10", "program": "dft", "energy_above_hull_meV_per_atom": 218, "magnetic_order": "none"}, "notes_on_the_results": {"notes": ["Without the coupling, neither edge is a threefold level that lies clear of the other bands, so no split-off energy is given.", "The remaining notes are on the crystal's structure and ground state.", "Its volume ends 6% smaller than in the measured structure from which it began. The calculation leaves out thermal and zero-point expansion."]}, "run_times": {"this_property": ["r²SCAN single point, 2 runs (52 atoms): 5 s (24 k-points) and 13 s (96 k-points) on 16 vCPUs (Intel Xeon).", "r²SCAN single point with band energies, 2 runs (52 atoms, 24 k-points): 14 s (bands at 39 k-points) and 19 s (bands at 67 k-points) on 16 vCPUs (Intel Xeon).", "r²SCAN+SOC single point with band energies (52 atoms, 24 k-points, with a search for the band edges over many further k-points): 30 s on 16 vCPUs (Intel Xeon).", "Together these used 22 vCPU-minutes."]}}